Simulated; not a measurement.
{"formula": "Rb2NpNb3O12", "space_group": "R-3m", "property": "spin–orbit splittings at the band edges", "method": {"name": "r²SCAN with spin–orbit coupling", "program": "dft", "known_error": "In our tests on 11 semiconductors with no atom heavier than tellurium, r²SCAN's split-off energies were typically 5% under the measured ones (in Carrier and Wei, arXiv:cond-mat/0403409), while its gaps are usually too narrow, and its spin splittings have had only one test against measurement (Sakano et al., arXiv:1205.3005)."}, "notes": ["The bands, and so the gap, were made self-consistent with spin–orbit coupling, with no atom moved.", "The crystal has an inversion, which with time reversal keeps every level twofold, so no band's spins are split.", "Coordinates of k are in the reciprocal axes of the conventional cell.", "The remaining notes are on the crystal's structure and ground state.", "Where empty 5f levels set the gap, that in r²SCAN can be far narrower than a hybrid functional's, and we haven't tested it against measurement.", "With spin–orbit coupling a gap in r²SCAN is usually too narrow, so it needn't be nearer the real one than the gap without."], "values": {"r²SCAN_gap_without_the_coupling_eV": 0.98, "r²SCAN_gap_with_the_coupling_eV": 0.81, "valence_top_at": "near k = (0.06, 0.06, 1.5)", "conduction_bottom_at": "zone-boundary point k = (0, 0, 1.5)", "valence_spin_splitting_meV": 0, "valence_spin_splitting_coefficient_α_eV_Å": 0, "conduction_spin_splitting_meV": 0, "conduction_spin_splitting_coefficient_α_eV_Å": 0}, "structure": {"cell": {"a": 7.391, "c": 18.79}, "sites": [["Rb", "6c", 0, 0, 0.3929], ["Np", "3a", 0, 0, 0], ["Nb", "9d", 0.5, 0, 0.5], ["O", "18h", 0.1253, 0.8747, 0.1848], ["O", "18h", 0.1277, 0.8723, 0.9382]], "relaxed_in": "r²SCAN", "starting_structure": "a calculated one from the Alexandria database"}, "ground_state": {"method": "r²SCAN", "program": "dft", "energy_above_hull_meV_per_atom": 49, "magnetic_order": "none"}, "notes_on_the_results": {"notes": ["Without the coupling, neither edge is a threefold level that lies clear of the other bands, so no split-off energy is given."]}, "run_times": {"this_property": ["r²SCAN+SOC single point with band energies (18 atoms, 3×3×3 k-mesh, with a search for the band edges over many further k-points): 3.0 min on 16 vCPUs (Intel Xeon)."]}}